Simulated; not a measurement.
{"formula": "CsKPtP2", "space_group": "Cmcm", "property": "spin–orbit splittings at the band edges", "method": {"name": "r²SCAN with spin–orbit coupling", "program": "dft", "known_error": "In our tests on 11 semiconductors with no atom heavier than tellurium, r²SCAN's split-off energies were typically 5% under the measured ones (in Carrier and Wei, arXiv:cond-mat/0403409), while its gaps are usually too narrow, and its spin splittings have had only one test against measurement (Sakano et al., arXiv:1205.3005)."}, "notes": ["The bands, and so the gap, were made self-consistent with spin–orbit coupling, with no atom moved.", "The crystal has an inversion, which with time reversal keeps every level twofold, so no band's spins are split.", "Coordinates of k are in the reciprocal axes of the conventional cell."], "caution": "The crystal's structure or ground state is in some doubt; see the notes after the results.", "values": {"r²SCAN_gap_without_the_coupling_eV": 0.87, "r²SCAN_gap_with_the_coupling_eV": 0.86, "valence_top_at": "zone-boundary point k = (0, 1, 0)", "conduction_bottom_at": "near k = (0.56, 0, 0.27)", "valence_spin_splitting_meV": 0, "valence_spin_splitting_coefficient_α_eV_Å": 0, "conduction_spin_splitting_meV": 0, "conduction_spin_splitting_coefficient_α_eV_Å": 0}, "structure": {"cell": {"a": 6.756, "b": 13.283, "c": 6.165}, "sites": [["Cs", "4c", 0, 0.4025, 0.25], ["K", "4c", 0, 0.7886, 0.25], ["Pt", "4a", 0, 0, 0], ["P", "8g", 0.1615, 0.1115, 0.25]], "relaxed_in": "r²SCAN+rVV10", "starting_structure": "a calculated one, made by putting other elements into a structure from the Materials Project or the Crystallography Open Database and relaxing it with the learned potential PET-OMat"}, "ground_state": {"method": "r²SCAN+rVV10", "program": "dft", "energy_above_hull_meV_per_atom": 0, "magnetic_order": "none"}, "notes_on_the_results": {"notes": ["Without the coupling, neither edge is a threefold level that lies clear of the other bands, so no split-off energy is given.", "The remaining notes are on the crystal's structure and ground state.", "At its size, the gap in r²SCAN+rVV10 is typically 20 to 40% too narrow, by our tests, and can be under half the real one."]}, "run_times": {"this_property": ["r²SCAN single point, 2 runs (10 atoms): 9 s (36 k-points) and 11 s (128 k-points) on 4 vCPUs (AMD EPYC).", "r²SCAN single point with band energies (10 atoms, 96 k-points, bands at 97 k-points): 9 s on 16 vCPUs (AMD EPYC).", "r²SCAN single point with band energies (10 atoms, 96 k-points, bands at 21 k-points): 14 s on 4 vCPUs (AMD EPYC).", "r²SCAN+SOC single point with band energies (10 atoms, 48 k-points, with a search for the band edges over many further k-points): 13 s on 16 vCPUs (AMD EPYC).", "Together these used 8.1 vCPU-minutes."]}}